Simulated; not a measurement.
{"material": "amorphous SiO₂/largely crystalline HfO₂ with an oxide layer of 75% Ca and 25% Li", "family": "dipole layers between amorphous silica and largely crystalline hafnia", "design": {"dopant": "Ca", "codopant": "Li", "share": 25}, "added_cations_1e14_per_cm2": {"Ca": 5.44, "Li": 1.81}, "method": "Learned potentials made this structure. NEP89 quenched the two films, and PET-MAD relaxed them, and then, with every mass set to 25 u, melted the middle of the stack at 5000 K, held it at 3200 K for 4.5 ps, cooled it to 1400 K in 9 ps and then to 100 K, and relaxed it. r²SCAN at 500 eV (PAW, Γ point, dipole correction) then relaxed it for up to 12 steps, towards 0.12 eV/Å. Atoms tagged 0 stayed where the potentials put them, and those tagged 2 moved as one body. The undoped stacks' and crystalline oxides' values were calculated beforehand in the DFT code, with the same PAW files. A threshold shift is the vacuum step of a blank, which is the same stack with a layer of HfO₂, less this stack's.", "check_against_measurements": "This method missed its check: for six elements, differences between mean shifts were 0.32 V off, where 0.25 was allowed and predicting no change gives 0.44. That supports a large change's direction, and not its size. The other quantities are unchecked. No measured shift was compared for Ca. No measured shift was compared for Li.", "limits": "There is no silicon channel, gate metal or fixed charge, and the layer was put at the interface by hand. The potentials have no explicit long-range electrostatics. PET-MAD's energies favour large dipoles more than r²SCAN's do, so it probably exaggerates differences between layers. The slab's free faces can set its gap. The melt's height is fixed by an assumed volume for each oxide, which the added thickness mostly repeats.", "note": "This is one small glass. Its step scatters from glass to glass by 0.6 to 1.2 V, depending on the layer, so only the mean of many is a prediction. A state's shares are as the DFT code divides it among the atoms, and another division would give other shares.", "zero_of_the_shifts": "The blank only adds HfO₂ to HfO₂, which should shift nothing, yet its vacuum step lies 0.26 ± 0.05 V from that of the stack with no layer, for an unknown cause. So the zero of these shifts is unsure by about that much, and those from the blank were mostly more negative than the measured ones.", "threshold_shift_of_all_cells_V": {"mean": -0.834, "standard_error": 0.082, "cells": 124, "mean_from_the_stack_with_no_layer": -0.563}, "r2SCAN": {"vacuum_step_hafnia_less_silica_eV": 0.738, "slab_gap_eV": 3.477, "highest_filled_state_shares": {"O": 0.96, "Si": 0.0, "Hf": 0.04, "Ca": 0.0, "Li": 0.0}, "lowest_empty_state_shares": {"O": 0.68, "Si": 0.28, "Hf": 0.0, "Ca": 0.01, "Li": 0.04}, "threshold_shift_V": -2.323, "largest_force_left_eV_per_angstrom": 0.116, "dopants": {"Ca": {"effective_coordination_number": 5.27, "oxygen_bond_angstrom": 2.401, "share_of_its_oxygens_on_Si": 0.45, "share_of_its_oxygens_on_Hf": 0.64}, "Li": {"effective_coordination_number": 2.43, "oxygen_bond_angstrom": 1.922, "share_of_its_oxygens_on_Si": 0.6, "share_of_its_oxygens_on_Hf": 0.6}}, "Si_O_Si_bridges": 44, "oxygens_on_one_Si": 8, "O_O_bonds": 0}, "structure_from_the_learned_potentials": {"cell_angstrom": [10.5, 10.5, 28.0], "elements": "O O Si O O O O Si O O O Si O O O Si O Si Si O O O O O O O Si O Si Si O O O Si O O Si O Si O Si O O O O Si O O Si O Si O O O O Si O O Si O O Si Si O O Si Si O Si Si O O O Hf O Hf O Hf Hf Hf Hf Hf O O O O O Hf O O O O O O O Hf O Hf O Hf O Hf O O Hf O Hf O Hf O O O Hf O O O O Hf O O O O O Hf O Hf Hf O O O Hf O Hf O O O O Hf O Hf O O O O O O Ca Ca O Li O Ca Ca O O O Li Ca Ca", "tags": "011101100111100111110100110110010101000001100110000011000111101100001101111222121222221211121211222122211122121111222122121211211211111122222121111111111111111", "positions_angstrom": [[8.967, 6.445, 8.147], [9.102, 0.648, 13.275], [1.649, 3.063, 11.953], [4.737, 6.768, 9.777], [9.405, 0.626, 8.033], [5.806, 2.337, 10.629], [9.416, 4.809, 10.299], [9.169, 3.607, 6.278], [5.308, 5.463, 5.32], [5.639, 3.054, 13.122], [7.962, 8.882, 12.469], [6.895, 8.569, 11.27], [1.033, 7.982, 10.808], [7.286, 8.563, 7.911], [1.901, 3.538, 7.56], [9.418, 1.555, 11.964], [6.404, 9.962, 10.526], [2.081, 4.256, 8.981], [9.755, 10.47, 9.444], [2.925, 9.356, 9.635], [4.008, 9.13, 7.4], [3.656, 4.635, 9.004], [6.119, 5.39, 7.752], [0.86, 5.498, 8.821], [4.42, 0.366, 11.652], [3.495, 10.445, 14.166], [3.455, 10.267, 8.396], [8.934, 0.759, 10.624], [1.659, 9.434, 10.686], [6.698, 5.622, 6.2], [3.082, 10.198, 5.238], [0.775, 0.064, 9.906], [2.336, 0.606, 7.572], [8.711, 9.632, 13.762], [7.866, 4.524, 5.853], [0.447, 1.972, 11.91], [9.377, 0.523, 6.406], [7.292, 7.122, 5.845], [1.704, 3.716, 5.958], [3.676, 7.601, 5.104], [1.979, 0.696, 5.977], [2.019, 10.063, 12.12], [5.808, 7.546, 11.995], [3.804, 6.419, 7.284], [4.608, 0.813, 8.918], [5.759, 3.656, 11.648], [7.595, 9.634, 14.918], [8.884, 2.026, 5.954], [8.414, 7.812, 8.822], [9.402, 3.874, 7.864], [4.685, 5.792, 8.475], [0.396, 0.261, 5.829], [1.826, 3.447, 10.34], [1.429, 4.367, 12.839], [2.661, 4.949, 5.395], [9.754, 5.168, 8.768], [0.123, 4.007, 5.596], [8.698, 2.993, 12.265], [3.212, 0.515, 12.7], [4.649, 4.875, 11.568], [7.651, 7.568, 10.226], [7.172, 8.71, 6.277], [8.609, 4.562, 11.687], [2.807, 2.113, 12.638], [8.358, 9.813, 5.908], [4.127, 9.036, 5.783], [3.829, 6.07, 5.702], [2.122, 2.226, 5.401], [4.574, 6.523, 11.43], [5.353, 0.768, 10.415], [5.762, 9.239, 5.611], [9.563, 8.88, 9.147], [6.92, 2.516, 15.741], [7.228, 3.178, 17.686], [0.418, 2.793, 15.638], [3.801, 9.448, 21.361], [0.3, 5.567, 22.841], [2.048, 1.612, 22.464], [0.224, 7.997, 16.175], [7.297, 4.204, 21.371], [5.172, 6.33, 17.018], [2.05, 6.864, 22.469], [9.039, 5.615, 20.889], [7.301, 8.012, 22.896], [9.037, 0.364, 20.878], [0.299, 8.01, 22.891], [3.824, 9.483, 19.235], [0.299, 4.201, 21.366], [7.328, 9.809, 19.076], [9.236, 9.519, 17.111], [5.91, 10.116, 16.934], [5.552, 8.334, 21.08], [8.977, 4.36, 16.986], [2.048, 5.614, 20.885], [0.362, 6.739, 17.919], [5.503, 3.859, 14.935], [7.297, 2.759, 22.893], [7.299, 9.45, 21.361], [9.046, 3.088, 21.077], [8.854, 5.902, 18.292], [9.048, 8.334, 21.077], [0.298, 9.449, 21.362], [7.294, 0.317, 22.835], [0.196, 4.445, 19.176], [7.359, 8.681, 16.862], [0.299, 9.436, 19.312], [9.045, 1.614, 22.463], [5.547, 3.088, 21.079], [2.02, 10.224, 18.594], [5.55, 5.616, 20.887], [0.677, 1.278, 18.282], [5.519, 4.33, 17.154], [0.103, 3.074, 17.578], [5.686, 2.134, 18.482], [3.8, 0.314, 22.834], [2.051, 3.085, 21.074], [0.299, 2.758, 22.886], [9.269, 0.142, 18.739], [5.546, 0.365, 20.875], [3.8, 8.009, 22.891], [7.577, 4.488, 19.148], [2.049, 8.335, 21.077], [7.0, 6.966, 18.041], [5.551, 6.863, 22.474], [4.291, 5.592, 15.238], [3.902, 3.077, 17.733], [5.547, 1.61, 22.464], [7.065, 4.991, 14.764], [3.425, 6.714, 17.822], [0.291, 0.317, 22.834], [5.376, 0.174, 18.712], [3.739, 2.872, 15.701], [1.998, 5.622, 18.744], [5.855, 7.695, 15.734], [9.942, 8.689, 14.223], [8.764, 1.946, 18.04], [7.296, 5.568, 22.851], [9.048, 6.865, 22.473], [3.796, 2.757, 22.893], [3.799, 4.201, 21.368], [2.046, 0.362, 20.881], [3.376, 1.131, 17.87], [3.799, 5.567, 22.843], [3.592, 4.309, 19.273], [8.838, 7.102, 16.3], [7.048, 4.598, 11.303], [8.835, 3.58, 14.698], [2.22, 1.066, 15.638], [9.132, 5.546, 12.833], [1.653, 7.25, 9.256], [3.321, 7.001, 12.296], [2.146, 4.594, 15.076], [7.693, 6.91, 14.158], [1.625, 9.462, 16.774], [1.992, 4.081, 17.365], [1.447, 6.938, 14.981], [6.455, 0.639, 15.436], [3.684, 7.869, 14.438], [0.879, 6.668, 12.673]]}, "structure_after_r2SCAN": {"cell_angstrom": [10.5, 10.5, 28.0], "elements": "O O Si O O O O Si O O O Si O O O Si O Si Si O O O O O O O Si O Si Si O O O Si O O Si O Si O Si O O O O Si O O Si O Si O O O O Si O O Si O O Si Si O O Si Si O Si Si O O O Hf O Hf O Hf Hf Hf Hf Hf O O O O O Hf O O O O O O O Hf O Hf O Hf O Hf O O Hf O Hf O Hf O O O Hf O O O O Hf O O O O O Hf O Hf Hf O O O Hf O Hf O O O O Hf O Hf O O O O O O Ca Ca O Li O Ca Ca O O O Li Ca Ca", "tags": "011101100111100111110100110110010101000001100110000011000111101100001101111222121222221211121211222122211122121111222122121211211211111122222121111111111111111", "positions_angstrom": [[8.967, 6.445, 8.147], [9.034, 0.687, 13.221], [1.599, 3.07, 11.903], [4.724, 6.796, 9.746], [9.405, 0.626, 8.033], [5.834, 2.365, 10.507], [9.439, 4.808, 10.288], [9.169, 3.607, 6.278], [5.308, 5.463, 5.32], [5.602, 3.003, 12.971], [7.992, 8.909, 12.33], [6.875, 8.572, 11.206], [1.004, 7.997, 10.768], [7.286, 8.563, 7.911], [1.901, 3.538, 7.56], [9.359, 1.594, 11.922], [6.384, 9.962, 10.469], [2.078, 4.256, 8.977], [9.741, 10.479, 9.448], [2.91, 9.357, 9.618], [4.008, 9.13, 7.4], [3.653, 4.639, 8.995], [6.119, 5.39, 7.752], [0.86, 5.498, 8.821], [4.43, 0.434, 11.616], [3.523, 10.489, 14.116], [3.455, 10.267, 8.396], [8.892, 0.79, 10.581], [1.649, 9.438, 10.673], [6.698, 5.622, 6.2], [3.082, 10.198, 5.238], [0.758, 0.074, 9.911], [2.336, 0.606, 7.572], [8.672, 9.652, 13.656], [7.866, 4.524, 5.853], [0.386, 1.998, 11.857], [9.377, 0.523, 6.406], [7.292, 7.122, 5.845], [1.704, 3.716, 5.958], [3.676, 7.601, 5.104], [1.979, 0.696, 5.977], [2.04, 10.065, 12.095], [5.799, 7.567, 11.959], [3.804, 6.419, 7.284], [4.608, 0.813, 8.918], [5.748, 3.673, 11.54], [7.504, 9.601, 14.746], [8.884, 2.026, 5.954], [8.414, 7.812, 8.822], [9.402, 3.874, 7.864], [4.685, 5.792, 8.475], [0.396, 0.261, 5.829], [1.833, 3.387, 10.289], [1.372, 4.412, 12.716], [2.661, 4.949, 5.395], [9.754, 5.168, 8.768], [0.123, 4.007, 5.596], [8.631, 3.026, 12.194], [3.219, 0.546, 12.66], [4.645, 4.91, 11.527], [7.615, 7.532, 10.188], [7.172, 8.71, 6.277], [8.559, 4.595, 11.632], [2.74, 2.123, 12.611], [8.358, 9.813, 5.908], [4.127, 9.036, 5.783], [3.829, 6.07, 5.702], [2.122, 2.226, 5.401], [4.554, 6.556, 11.404], [5.373, 0.793, 10.383], [5.762, 9.239, 5.611], [9.539, 8.89, 9.161], [6.83, 2.556, 15.534], [7.137, 3.204, 17.476], [0.323, 2.835, 15.437], [3.708, 9.483, 21.109], [0.207, 5.602, 22.589], [1.956, 1.647, 22.212], [0.136, 8.034, 16.047], [7.204, 4.239, 21.119], [5.084, 6.36, 16.887], [1.957, 6.899, 22.217], [8.947, 5.649, 20.638], [7.209, 8.047, 22.644], [8.944, 0.399, 20.626], [0.206, 8.045, 22.64], [3.73, 9.515, 18.989], [0.206, 4.236, 21.114], [7.238, 9.836, 18.809], [9.149, 9.578, 16.88], [5.799, 10.157, 16.7], [5.459, 8.369, 20.828], [8.878, 4.408, 16.785], [1.955, 5.648, 20.634], [0.268, 6.791, 17.753], [5.41, 3.901, 14.752], [7.204, 2.794, 22.642], [7.206, 9.485, 21.109], [8.953, 3.123, 20.826], [8.764, 5.925, 18.142], [8.955, 8.369, 20.825], [0.205, 9.484, 21.111], [7.201, 0.352, 22.584], [0.086, 4.493, 18.941], [7.262, 8.73, 16.741], [0.207, 9.469, 19.063], [8.952, 1.648, 22.212], [5.454, 3.122, 20.828], [1.932, 10.265, 18.381], [5.458, 5.651, 20.636], [0.58, 1.312, 18.047], [5.45, 4.365, 16.941], [-0.001, 3.112, 17.366], [5.6, 2.168, 18.255], [3.708, 0.349, 22.582], [1.958, 3.12, 20.823], [0.206, 2.792, 22.635], [9.193, 0.194, 18.506], [5.453, 0.4, 20.624], [3.707, 8.044, 22.64], [7.472, 4.513, 18.932], [1.956, 8.369, 20.825], [6.897, 7.0, 17.896], [5.458, 6.898, 22.222], [4.206, 5.634, 15.078], [3.825, 3.113, 17.522], [5.454, 1.645, 22.212], [6.956, 5.03, 14.514], [3.3, 6.773, 17.59], [0.198, 0.352, 22.582], [5.268, 0.218, 18.471], [3.651, 2.919, 15.505], [1.908, 5.656, 18.521], [5.763, 7.711, 15.602], [9.919, 8.73, 14.088], [8.679, 1.992, 17.823], [7.203, 5.602, 22.6], [8.955, 6.9, 22.221], [3.703, 2.792, 22.642], [3.706, 4.236, 21.116], [1.953, 0.397, 20.629], [3.278, 1.183, 17.667], [3.706, 5.602, 22.591], [3.526, 4.374, 19.028], [8.733, 7.146, 16.157], [7.024, 4.623, 11.162], [8.751, 3.654, 14.566], [2.114, 1.125, 15.469], [9.066, 5.584, 12.772], [1.75, 7.23, 9.294], [3.285, 7.051, 12.218], [2.075, 4.652, 14.925], [7.563, 6.986, 14.066], [1.549, 9.504, 16.551], [1.896, 4.101, 17.167], [1.352, 6.943, 14.864], [6.337, 0.652, 15.186], [3.583, 7.913, 14.414], [0.754, 6.716, 12.631]]}, "run_times": ["melt and quench of 2 cells with the learned potential PET-MAD, 64 runs (159 atoms): 1,928 to 5,851 s each on 4 vCPUs (AMD EPYC, Intel Xeon).", "r²SCAN relaxation, 124 runs (159 atoms): 124 to 1,254 s each on 16 vCPUs (AMD EPYC, Intel Xeon).", "HSE06 single point, 4 runs (159 atoms): 362 to 1,818 s each on 16 vCPUs (AMD EPYC, Intel Xeon)."]}